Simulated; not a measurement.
{"material": "amorphous Sn₅₈Zn₃₀In₁₂ oxide", "family": "amorphous oxide semiconductors", "design": {"base": "Sn", "second": "In", "second_percent": 12, "third": "Zn", "third_percent": 30, "fourth": null, "fourth_percent": 0}, "nominal_atomic_percent": {"In": 4.55, "O": 62.12, "Sn": 21.97, "Zn": 11.36}, "method": "The learned potential PET-MAD-S 1.6 cooled 6 melts of about 100 atoms (starting temperature 3300 to 3500 K) at 73 to 78 K/ps, with its pressure corrected to DFT's, to 45% of their starting temperature, and then to 300 K in a few ps. r²SCAN+rVV10 then relaxed each glass's atoms and volume at 0 K. Springs kept the hot anions from pairing. So fast a quench leaves more disorder than a real glass has, and the composition may really crystallise or unmix. VASP then calculated the cells in r²SCAN+rVV10 at one k-point, without spin. A cell counts as relaxed if no force is over 0.15 eV/Å. A learned potential proposes how the ions follow a strain or a field, and directions in which it slides are pinned. That can leave one cell's modulus a fifth too high. The moduli are Voigt's averages, an upper bound. Neighbours are counted within 1.32 times the cation's usual distance to its three nearest anions, and their means are over the cations. The mean bond length averages each kind of bond's median. The formation energy is from the elements' crystals and molecules, whose runs had their own cutoff and k-meshes, with no correction. The electrons' responses are plain r²SCAN's. ε∞ is from our DFT code, by perturbation theory on a 3×3×3 mesh, with the cells as VASP had relaxed them. The ions' part of κ is VASP's, with Born charges from a finite field at one k-point. The spectrum is VASP's, of independent electrons on a 3×3×3 mesh, with the empty bands raised by HSE06's shift. Tauc's line is fitted where α is 30,000 to 200,000 per cm, and no gap is given where it ends well below the cells' lowest transitions. The index is at 633 nm, from our DFT code's ε∞, with that spectrum's dispersion.", "check_against_measurements": {"summary": "Against measurements on dense films and bulk glasses of oxides and oxynitrides, this method's mean error, and its root-mean-square error in a change, were: density 1% low and 5% (45 cases); Young's modulus 18% low and 21% (29 cases); index 1% high and 3% (34 cases); dielectric constant κ 3% low and 37% (76 cases); Tauc gap 13% low and 23% (31 cases, and 1 with no value). Over amorphous materials of all sorts, they were 1% high and 2% for 50 bond lengths, and 1% high and 13% for 53 coordination numbers. No formation energy or thermal conductivity was compared. Those cases had ε∞ from VASP's finite field at one k-point, so the index and κ with our DFT code's ε∞ haven't been compared with measurements.", "properties": {"density": {"bar": "met", "least_change_taken_as_resolved": "12%"}, "Young's modulus": {"bar": "missed, with an error in a change of 21% (23% among films), against a bar of 11% and 64% for predicting no change", "least_change_taken_as_resolved": "26%"}, "refractive index": {"bar": "missed, with an error in a change of 4.1% among films, against a bar of 3.5% and 19% for predicting no change", "least_change_taken_as_resolved": "7%"}, "dielectric constant κ": {"bar": "missed, with an error in a change of 37% (45% among films), against a bar of 15% and 90% for predicting no change", "least_change_taken_as_resolved": "57%"}, "mean bond length": {"bar": "missed, with an error in a change of 2.7% among films, against a bar of 2% and 22% for predicting no change", "least_change_taken_as_resolved": "4%"}, "mean coordination number": {"bar": "missed, with an error in a change of 13% (15% among films), against a bar of 10% and 69% for predicting no change", "least_change_taken_as_resolved": "17%"}}}, "density_g_per_cm3": {"mean": 6.435, "standard_error": 0.041, "cells": 6}, "youngs_modulus_gpa": {"mean": 115.904, "standard_error": 6.095, "cells": 5}, "refractive_index": {"mean": 2.148, "standard_error": 0.014, "cells": 4}, "static_dielectric_constant": {"mean": 15.941, "standard_error": 0.746, "cells": 4}, "mean_coordination": {"mean": 5.382, "standard_error": 0.038, "cells": 6}, "mean_bond_length_angstrom": {"mean": 2.064, "standard_error": 0.004, "cells": 6}, "formation_energy_ev_per_atom": {"mean": -1.72, "standard_error": 0.003, "cells": 6}, "reuss_lower_bound_on_youngs_modulus_gpa": 107.465, "neighbours": {"In": {"O": {"number": 5.75, "median_distance_angstrom": 2.168}}, "O": {"In": {"number": 0.43, "median_distance_angstrom": 2.168}, "Sn": {"number": 2.035, "median_distance_angstrom": 2.064}, "Zn": {"number": 0.816, "median_distance_angstrom": 2.011}}, "Sn": {"O": {"number": 5.765, "median_distance_angstrom": 2.064}}, "Zn": {"O": {"number": 4.485, "median_distance_angstrom": 2.011}}}, "notes_on_the_results": {"remarks": ["Cell 2 gave no elastic constants. They came out unstable, which this method's noise can cause.", "HSE06's highest filled and lowest empty levels at Γ, which may be a defect's, lie 1.40, 2.32, 2.24, 2.34 eV apart in the cells. It puts the six levels on each side of the gap 1.16 eV further apart, on average, than r²SCAN does.", "No Tauc gap is given, since the fitted line ends below the cells' lowest transitions.", "The cells' own indices are 2.178, 2.165, 2.120, 2.128, and those cells' mean density is 6.448 g/cm³.", "These cells' mean spectrum absorbs at the index's wavelength (α is about 2,000 cm⁻¹), so that figure is the real part."]}, "run_times": ["r²SCAN response to a field in our DFT code, 4 runs (98 to 103 atoms): 27 to 31 s each on one H100."]}